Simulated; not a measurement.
{"formula": "Pb2CuPuS5", "space_group": "Cmc2_1", "property": "electric field gradients and quadrupole couplings", "method": {"name": "r²SCAN", "program": "dft", "known_error": "In our tests on 74 crystals, none a known magnet or with a U, 83 quadrupole couplings lay typically 10% from the measured ones, but small ones can be far off, and in four salts with nearly degenerate d orbitals Fe's Mössbauer splittings were mostly 1.6 to 3 times too large."}, "notes": ["The gradients are for atoms at rest. Vzz is the tensor's principal value of largest size. A coupling is the size of eQVzz/h, for the isotope's tabulated quadrupole moment Q (Stone, IAEA, INDC(NDS)-0833, 2021). A site's number counts its element's sites in the structure's order.", "Spin–orbit coupling is left out, which can move the gradients at and beside Pb and Pu. In our tests it moved some heavy elements' by next to nothing, and Bi's in Bi₂Se₃ by over half.", "We haven't compared a gradient at Pb1 and Pb2 with measurement, so the known error doesn't cover it.", "The gradients are those of the magnetic state, whose order, uneven filling of the orbitals or slight distortion can give a site a gradient or an asymmetry that the structure's symmetry forbids. Where it makes a site's atoms differ, the largest is given. An NQR line leaves out the hyperfine field of that order, which would split it.", "The remaining notes are on the crystal's structure and ground state.", "A partly filled 5f shell has several states in r²SCAN, and a calculation can end in one that is up to 0.1 eV per atom above the lowest, with another gap and another ranking of the magnetic orders.", "r²SCAN puts the filled 5f levels of plutonium too high and the empty ones too low, which can close a gap.", "r²SCAN can give a metal moments that are too large, or that the real one lacks, and can choose the wrong order."], "caution": "Some of these results are doubtful; see the notes after them.", "values": {"sites": {"Pb1": {"Vzz_1e21_V_per_m2": 12.3, "asymmetry": 0.05}, "Pb2": {"Vzz_1e21_V_per_m2": 17.4, "asymmetry": 0.32}, "Cu": {"Vzz_1e21_V_per_m2": 2.02, "asymmetry": 0.78, "isotope": "63Cu", "quadrupole_coupling_size_MHz": 10.7, "highest_NQR_line_MHz": 5.89}, "Pu": {"Vzz_1e21_V_per_m2": null}, "S1": {"Vzz_1e21_V_per_m2": -2.74, "asymmetry": 0.37, "isotope": "33S", "quadrupole_coupling_size_MHz": 4.59, "highest_NQR_line_MHz": 2.35}, "S2": {"Vzz_1e21_V_per_m2": 1.05, "asymmetry": 0.61, "isotope": "33S", "quadrupole_coupling_size_MHz": 1.76, "highest_NQR_line_MHz": 0.932}, "S3": {"Vzz_1e21_V_per_m2": 5.43, "asymmetry": 0.08, "isotope": "33S", "quadrupole_coupling_size_MHz": 9.12, "highest_NQR_line_MHz": 4.56}, "S4": {"Vzz_1e21_V_per_m2": -3.85, "asymmetry": 0.19, "isotope": "33S", "quadrupole_coupling_size_MHz": 6.47, "highest_NQR_line_MHz": 3.25}, "S5": {"Vzz_1e21_V_per_m2": 1.6, "asymmetry": 0.86, "isotope": "33S", "quadrupole_coupling_size_MHz": 2.68, "highest_NQR_line_MHz": 1.5}}}, "structure": {"cell": {"a": 3.994, "b": 16.967, "c": 12.495}, "sites": [["Pb", "4a", 0, 0.097, 0], ["Pb", "4a", 0, 0.1195, 0.3367], ["Cu", "4a", 0, 0.4384, 0.2318], ["Pu", "4a", 0, 0.1983, 0.6374], ["S", "4a", 0, 0.0406, 0.646], ["S", "4a", 0, 0.2909, 0.9949], ["S", "4a", 0, 0.3065, 0.2783], ["S", "4a", 0, 0.3546, 0.6599], ["S", "4a", 0, 0.4983, 0.8915]], "relaxed_in": "r²SCAN", "starting_structure": "a calculated one from the Alexandria database"}, "ground_state": {"method": "r²SCAN", "program": "dft", "energy_above_hull_meV_per_atom": 65, "magnetic_order": "antiferromagnetic", "kind_of_order_is_decided_in_this_method": false}, "notes_on_the_results": {"notes": ["In 10²¹ V/m², Vzz comes out as −24.4 (asymmetry 0.87) at Pu. That isn't given as a value, since the f shell may be partly filled, and this calculation can't be relied on for which of its orbitals are filled.", "By Löwdin's projections, Cu's d orbitals hold 9.60 electrons, and dxy + dx²−y² − (dxz + dyz)/2 − dz² is 0.00, with z along the axis of Vzz. These counts move charge from anions to cations, so they compare only between sites with like neighbours, and to about 0.03 electron. A positive imbalance makes Vzz more positive, but uneven p orbitals, which aren't counted, often outweigh it.", "At Pb1, Pb2, S1, S2, S3, S4 and S5, a coarser mesh of k-points may change the gradient by up to a quarter, or by 0.04 × 10²¹ V/m² where it is small.", "Where the asymmetry is near 1, Vzz's sign and axis say little.", "The remaining notes are on the crystal's structure and ground state.", "The ground state's moments on plutonium are the spins alone, without the orbital moments that spin–orbit coupling brings. The real moments on plutonium, and their order, may be quite different, or they may vanish.", "The magnetic order is undecided, since the lowest states are too close to rank with confidence."]}, "run_times": {"this_property": ["r²SCAN single point with electric field gradients, 2 runs (18 atoms, spin-polarised): 7.1 min (225 k-points) and 16 min (480 k-points) on 16 vCPUs (Intel Xeon).", "r²SCAN single point (18 atoms, 240 k-points, spin-polarised): 3.6 min on 16 vCPUs (AMD EPYC).", "Together these used 7.2 vCPU-hours."]}}